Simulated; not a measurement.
{"material": "amorphous SiO₂/largely crystalline HfO₂ with an oxide layer of 75% Ge and 25% Pr", "family": "dipole layers between amorphous silica and largely crystalline hafnia", "design": {"dopant": "Ge", "codopant": "Pr", "share": 25}, "added_cations_1e14_per_cm2": {"Ge": 5.44, "Pr": 1.81}, "method": "Learned potentials made this structure. NEP89 quenched the two films, and PET-MAD relaxed them, and then, with every mass set to 25 u, melted the middle of the stack at 5000 K, held it at 3200 K for 4.5 ps, cooled it to 1400 K in 9 ps and then to 100 K, and relaxed it. r²SCAN in our DFT code at 500 eV (PAW, Γ point, dipole correction) then relaxed it for up to 12 steps, towards 0.12 eV/Å. Atoms tagged 0 stayed where the potentials put them, and those tagged 2 moved as one body. The undoped stacks' and crystalline oxides' values were calculated beforehand in our DFT code, with the same PAW files. A threshold shift is the vacuum step of a blank, which is the same stack with a layer of HfO₂, less this stack's. The learned potential is poor for open 4f shells, so it melted La in place of Pr, and only the DFT relaxation tells the two apart. There Pr is trivalent, with its 4f electrons held in the core, so their levels are left out of the gap.", "check_against_measurements": "This method missed its check: for six elements, differences between mean shifts were 0.32 V off, where 0.25 was allowed and predicting no change gives 0.44. That supports a large change's direction, and not its size. The other quantities are unchecked. No measured shift was compared for Ge. No measured shift was compared for Pr.", "limits": "There is no silicon channel, gate metal or fixed charge, and the layer was put at the interface by hand. The potentials have no explicit long-range electrostatics. PET-MAD's energies favour large dipoles more than r²SCAN's do, so it probably exaggerates differences between layers. The slab's free faces can set its gap. The melt's height is fixed by an assumed volume for each oxide, which the added thickness mostly repeats.", "note": "This is one small glass. Its step scatters from glass to glass by 0.6 to 1.2 V, depending on the layer, so only the mean of many is a prediction. A state's shares are as our DFT code divides it among the atoms, and another division would give other shares.", "caution": "Some of these results are doubtful; see the notes after them.", "zero_of_the_shifts": "The blank only adds HfO₂ to HfO₂, which should shift nothing, yet its vacuum step lies 0.26 ± 0.05 V from that of the stack with no layer, for an unknown cause. So the zero of these shifts is unsure by about that much, and those from the blank were mostly more negative than the measured ones. This layer's mean shift is negative from the blank and positive from the stack with no layer, so the calculation doesn't show which way it moves a threshold.", "threshold_shift_of_all_cells_V": {"mean": -0.194, "standard_error": 0.071, "cells": 126, "mean_from_the_stack_with_no_layer": 0.079}, "r2SCAN": {"vacuum_step_hafnia_less_silica_eV": -1.474, "slab_gap_eV": 3.96, "highest_filled_state_shares": {"O": 0.95, "Si": 0.0, "Hf": 0.04, "Ge": 0.0, "Pr": 0.0}, "lowest_empty_state_shares": {"O": 0.49, "Si": 0.01, "Hf": 0.34, "Ge": 0.17, "Pr": 0.0}, "threshold_shift_V": -0.471, "largest_force_left_eV_per_angstrom": 0.087, "dopants": {"Ge": {"effective_coordination_number": 4.69, "oxygen_bond_angstrom": 1.831, "share_of_its_oxygens_on_Si": 0.31, "share_of_its_oxygens_on_Hf": 0.62}, "Pr": {"effective_coordination_number": 5.81, "oxygen_bond_angstrom": 2.43, "share_of_its_oxygens_on_Si": 0.58, "share_of_its_oxygens_on_Hf": 0.75}}, "Si_O_Si_bridges": 35, "oxygens_on_one_Si": 26, "O_O_bonds": 0}, "structure_from_the_learned_potentials": {"cell_angstrom": [10.5, 10.5, 29.0], "elements": "O O O O O Si Si O Si Si Si Si O O O O O O Si O O O Si O Si Si O Si Si O O O O O O Si O O O O Si O O O O Si Si Si O O O Si Si Si O O O O O O O Si O O O Si O O Si Si O O Hf Hf O Hf Hf O Hf O O O O O Hf O O O O Hf O O Hf Hf Hf Hf Hf O Hf O O Hf Hf O O O O O O O O Hf O O Hf O Hf O O O O O Hf O O Hf O O O O O Hf O O O O Hf O Hf O O O Hf O O O Ge O Ge O O O O Pr Ge O O O Ge Ge O O O O O Pr Ge", "tags": "11100010101011010011110001001100010111001110101101010011110111000111000021212112221112111112212111112221211122222222222121111112212221112112122211111111111111111111111", "positions_angstrom": [[2.224, 2.033, 13.549], [1.598, 7.719, 9.966], [4.844, 2.33, 14.156], [3.056, 2.138, 5.168], [9.836, 2.84, 7.461], [6.588, 8.017, 8.418], [8.212, 9.841, 13.855], [6.633, 6.939, 7.214], [2.987, 8.202, 9.301], [5.746, 5.693, 6.726], [4.893, 3.929, 11.149], [9.728, 3.36, 5.906], [9.398, 9.991, 10.286], [0.193, 0.89, 12.235], [7.892, 8.933, 8.263], [0.365, 7.846, 15.31], [4.562, 0.267, 6.335], [6.863, 2.815, 7.401], [5.286, 7.053, 10.95], [0.733, 3.71, 12.362], [5.635, 5.583, 16.114], [6.523, 7.318, 9.88], [1.737, 2.535, 6.002], [1.404, 1.349, 7.078], [3.181, 6.99, 6.581], [0.295, 7.049, 9.222], [0.522, 5.616, 8.41], [4.098, 9.515, 7.202], [9.753, 1.138, 15.696], [2.334, 4.606, 14.202], [2.936, 9.624, 8.354], [5.341, 8.984, 8.091], [10.031, 4.957, 6.032], [8.968, 2.199, 11.182], [1.696, 6.51, 6.18], [9.988, 0.945, 10.776], [4.1, 8.09, 10.519], [1.679, 8.752, 13.223], [3.284, 7.019, 8.216], [5.412, 4.876, 8.087], [5.852, 1.497, 17.576], [0.488, 1.515, 9.6], [4.835, 5.513, 10.784], [1.871, 3.975, 6.77], [3.425, 3.653, 11.824], [6.883, 3.196, 5.806], [0.238, 8.155, 13.694], [2.246, 3.526, 12.936], [3.531, 8.483, 6.079], [0.071, 6.602, 13.195], [0.426, 2.668, 5.046], [3.083, 8.864, 14.084], [5.512, 3.273, 8.201], [0.095, 1.511, 8.033], [10.347, 8.32, 8.284], [9.134, 2.029, 20.034], [9.647, 6.754, 10.279], [9.365, 8.909, 13.168], [6.562, 4.777, 5.677], [2.203, 2.983, 18.036], [9.744, 4.764, 15.431], [9.307, 9.486, 8.717], [9.449, 0.382, 7.936], [4.343, 6.039, 6.001], [8.344, 2.953, 5.198], [8.378, 4.592, 14.607], [5.245, 3.044, 9.799], [4.057, 7.567, 14.007], [0.892, 5.282, 6.872], [4.426, 1.811, 5.959], [4.299, 2.592, 7.382], [5.72, 2.302, 5.111], [7.358, 1.739, 23.524], [5.935, 7.122, 14.543], [2.105, 0.595, 23.943], [9.234, 0.538, 18.789], [3.857, 1.746, 23.524], [5.673, 9.402, 20.285], [6.7, 2.41, 13.661], [2.102, 5.849, 23.951], [0.354, 2.999, 21.945], [9.105, 8.289, 23.893], [5.608, 3.99, 20.37], [9.058, 1.558, 17.062], [3.816, 9.949, 19.372], [5.61, 0.595, 23.947], [3.758, 1.336, 19.7], [2.029, 6.248, 16.513], [3.233, 1.708, 16.114], [0.384, 3.253, 19.596], [7.556, 0.616, 13.151], [0.352, 5.524, 22.137], [3.853, 6.999, 23.521], [1.855, 8.255, 17.123], [9.106, 9.656, 22.414], [7.416, 3.241, 19.821], [7.388, 8.345, 19.811], [7.046, 1.572, 18.729], [0.822, 5.796, 14.989], [6.166, 6.947, 19.064], [9.103, 5.847, 23.954], [0.354, 1.742, 23.524], [5.606, 9.66, 22.418], [2.525, 10.245, 17.829], [5.605, 5.851, 23.951], [3.5, 8.004, 18.431], [8.842, 10.253, 15.337], [2.084, 4.113, 20.375], [7.357, 0.274, 22.126], [5.604, 3.037, 23.898], [9.106, 3.034, 23.907], [2.104, 9.663, 22.415], [2.102, 8.29, 23.887], [0.354, 8.25, 21.934], [7.356, 6.996, 23.523], [0.354, 0.277, 22.129], [9.104, 4.406, 22.432], [7.364, 2.997, 21.945], [5.601, 8.291, 23.893], [3.888, 10.238, 13.69], [3.856, 8.251, 21.935], [8.332, 6.677, 17.303], [3.38, 6.66, 19.836], [3.822, 5.181, 18.682], [0.266, 8.805, 18.269], [6.839, 9.698, 16.504], [2.007, 9.372, 20.353], [7.36, 8.246, 21.937], [3.854, 5.523, 22.138], [9.27, 9.516, 20.314], [3.858, 0.277, 22.131], [5.605, 4.411, 22.429], [2.107, 3.036, 23.899], [8.692, 3.983, 13.068], [9.096, 4.435, 20.299], [6.016, 7.901, 16.482], [0.353, 6.998, 23.521], [7.694, 6.043, 14.242], [3.822, 3.26, 19.67], [9.104, 0.59, 23.945], [7.874, 9.488, 18.159], [7.357, 5.523, 22.137], [2.102, 4.41, 22.427], [3.857, 2.999, 21.942], [5.025, 2.854, 17.84], [9.194, 7.086, 19.781], [3.495, 1.269, 14.444], [0.614, 1.324, 18.763], [9.944, 2.529, 12.695], [0.795, 0.814, 16.012], [6.111, 3.635, 12.178], [6.456, 1.167, 16.074], [6.976, 8.928, 14.438], [3.656, 4.27, 16.444], [1.888, 1.308, 17.367], [6.105, 7.148, 12.358], [10.415, 4.644, 18.217], [1.465, 6.824, 19.815], [6.605, 6.249, 17.473], [9.058, 5.65, 18.669], [9.588, 2.089, 14.408], [2.726, 9.088, 15.617], [5.266, 10.449, 17.762], [7.263, 3.582, 15.146], [7.445, 4.703, 18.383], [8.38, 6.11, 11.854], [0.364, 8.269, 19.991]]}, "structure_after_r2SCAN": {"cell_angstrom": [10.5, 10.5, 29.0], "elements": "O O O O O Si Si O Si Si Si Si O O O O O O Si O O O Si O Si Si O Si Si O O O O O O Si O O O O Si O O O O Si Si Si O O O Si Si Si O O O O O O O Si O O O Si O O Si Si O O Hf Hf O Hf Hf O Hf O O O O O Hf O O O O Hf O O Hf Hf Hf Hf Hf O Hf O O Hf Hf O O O O O O O O Hf O O Hf O Hf O O O O O Hf O O Hf O O O O O Hf O O O O Hf O Hf O O O Hf O O O Ge O Ge O O O O Pr Ge O O O Ge Ge O O O O O Pr Ge", "tags": "11100010101011010011110001001100010111001110101101010011110111000111000021212112221112111112212111112221211122222222222121111112212221112112122211111111111111111111111", "positions_angstrom": [[2.134, 1.962, 13.413], [1.566, 7.702, 9.953], [4.708, 2.312, 14.093], [3.056, 2.138, 5.168], [9.836, 2.84, 7.461], [6.588, 8.017, 8.418], [8.037, 9.759, 13.725], [6.633, 6.939, 7.214], [2.954, 8.199, 9.295], [5.746, 5.693, 6.726], [4.844, 3.89, 11.13], [9.728, 3.36, 5.906], [9.427, 9.95, 10.26], [0.108, 0.879, 12.226], [7.892, 8.933, 8.263], [0.26, 7.804, 15.149], [4.562, 0.267, 6.335], [6.863, 2.815, 7.401], [5.236, 7.008, 10.904], [0.636, 3.69, 12.328], [5.432, 5.467, 15.967], [6.488, 7.279, 9.854], [1.737, 2.535, 6.002], [1.404, 1.349, 7.078], [3.181, 6.99, 6.581], [0.256, 7.047, 9.204], [0.522, 5.616, 8.41], [4.098, 9.515, 7.202], [9.575, 1.031, 15.581], [2.302, 4.532, 14.092], [2.936, 9.624, 8.354], [5.341, 8.984, 8.091], [10.031, 4.957, 6.032], [8.91, 2.161, 11.096], [1.696, 6.51, 6.18], [9.963, 0.92, 10.743], [4.065, 8.069, 10.512], [1.556, 8.707, 13.064], [3.284, 7.019, 8.216], [5.412, 4.876, 8.087], [5.663, 1.382, 17.407], [0.491, 1.507, 9.598], [4.778, 5.473, 10.747], [1.871, 3.975, 6.77], [3.344, 3.598, 11.716], [6.883, 3.196, 5.806], [0.112, 8.125, 13.538], [2.172, 3.459, 12.829], [3.531, 8.483, 6.079], [-0.06, 6.572, 13.034], [0.426, 2.668, 5.046], [2.98, 8.8, 13.9], [5.512, 3.273, 8.201], [0.095, 1.511, 8.033], [10.357, 8.314, 8.231], [8.944, 1.837, 19.892], [9.561, 6.78, 10.203], [9.21, 8.846, 13.037], [6.562, 4.777, 5.677], [2.008, 2.846, 17.892], [9.711, 4.708, 15.295], [9.319, 9.47, 8.691], [9.449, 0.382, 7.936], [4.343, 6.039, 6.001], [8.344, 2.953, 5.198], [8.3, 4.563, 14.539], [5.258, 3.021, 9.792], [3.952, 7.507, 13.781], [0.892, 5.282, 6.872], [4.426, 1.811, 5.959], [4.299, 2.592, 7.382], [5.72, 2.302, 5.111], [7.163, 1.533, 23.38], [5.799, 7.014, 14.427], [1.91, 0.39, 23.8], [9.091, 0.349, 18.664], [3.662, 1.54, 23.38], [5.478, 9.226, 20.136], [6.595, 2.334, 13.7], [1.907, 5.643, 23.808], [0.16, 2.793, 21.801], [8.91, 8.083, 23.749], [5.422, 3.807, 20.23], [8.88, 1.406, 16.957], [3.634, 9.793, 19.212], [5.415, 0.389, 23.803], [3.537, 1.178, 19.52], [1.893, 6.153, 16.339], [3.064, 1.607, 15.976], [0.198, 3.073, 19.454], [7.392, 0.552, 13.048], [0.158, 5.318, 21.993], [3.658, 6.793, 23.378], [1.695, 8.162, 16.922], [8.911, 9.451, 22.271], [7.227, 3.061, 19.679], [7.206, 8.178, 19.666], [6.836, 1.428, 18.574], [0.751, 5.736, 14.772], [5.981, 6.804, 18.895], [8.908, 5.641, 23.811], [0.16, 1.536, 23.381], [5.412, 9.454, 22.275], [2.352, 10.105, 17.663], [5.41, 5.645, 23.807], [3.286, 7.855, 18.284], [8.679, 10.148, 15.207], [1.887, 3.911, 20.239], [7.163, 0.068, 21.983], [5.41, 2.831, 23.755], [8.911, 2.828, 23.763], [1.909, 9.457, 22.271], [1.907, 8.084, 23.744], [0.159, 8.044, 21.791], [7.161, 6.79, 23.38], [0.159, 0.071, 21.985], [8.91, 4.2, 22.288], [7.17, 2.791, 21.802], [5.406, 8.086, 23.75], [3.78, 10.185, 13.524], [3.661, 8.045, 21.792], [8.171, 6.476, 17.132], [3.225, 6.521, 19.704], [3.627, 5.027, 18.557], [0.11, 8.616, 18.131], [6.685, 9.586, 16.367], [1.822, 9.208, 20.206], [7.165, 8.04, 21.793], [3.659, 5.317, 21.995], [9.082, 9.328, 20.176], [3.664, 0.071, 21.987], [5.41, 4.205, 22.285], [1.912, 2.831, 23.755], [8.61, 3.966, 12.994], [8.909, 4.243, 20.158], [5.892, 7.784, 16.348], [0.158, 6.792, 23.377], [7.605, 6.003, 14.176], [3.633, 3.1, 19.531], [8.909, 0.384, 23.801], [7.694, 9.322, 18.023], [7.162, 5.317, 21.994], [1.907, 4.204, 22.284], [3.662, 2.793, 21.798], [4.828, 2.726, 17.69], [9.012, 6.904, 19.627], [3.389, 1.193, 14.315], [0.449, 1.151, 18.617], [9.826, 2.511, 12.636], [0.621, 0.699, 15.861], [6.02, 3.608, 12.208], [6.286, 1.086, 15.899], [6.807, 8.844, 14.303], [3.454, 4.151, 16.329], [1.723, 1.178, 17.216], [6.083, 7.081, 12.29], [10.239, 4.469, 18.085], [1.315, 6.633, 19.756], [6.44, 6.082, 17.323], [8.876, 5.469, 18.52], [9.37, 2.021, 14.322], [2.652, 8.983, 15.444], [5.09, 10.328, 17.582], [7.204, 3.561, 15.12], [7.25, 4.549, 18.258], [8.279, 6.06, 11.79], [0.202, 8.065, 19.845]]}, "notes_on_the_results": {"known_limit": "Where our DFT code holds a lanthanide's 4f shell in the core, it uses pslibrary's PAW files with an added f projector. That projector was set by agreement with VASP, so a repeat in VASP isn't wholly independent. "}, "run_times": ["melt and quench of 2 cells with the learned potential PET-MAD, 64 runs (167 atoms): 2,354 to 7,652 s each on 4 vCPUs (AMD EPYC, Intel Xeon).", "r²SCAN relaxation in our DFT code, 128 runs (167 atoms): 115 to 1,089 s each on 16 vCPUs (AMD EPYC, Intel Xeon).", "HSE06 single point in our DFT code, 4 runs (167 atoms): 449 to 905 s each on 16 vCPUs (AMD EPYC, Intel Xeon)."]}